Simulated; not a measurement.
{"formula": "Sr2InSbSe5", "space_group": "Cmc2_1", "property": "effective masses", "method": {"name": "r²SCAN+rVV10 without spin–orbit coupling or phonons, as the bare bands' conductivity masses, averaged over each edge's carriers at 300 K", "program": "The DFT code and BoltzTraP2 26.3.1", "known_error": "In our tests against HSE06 with spin–orbit coupling, r²SCAN's mean masses were 8% off for the electrons of 12 semiconductors and 13% off for the holes of nine, which were mostly too light."}, "notes": ["A carrier's mass is the harmonic mean over directions.", "The distance to the next band is the least at one k-point, among the states within 0.1 eV of the edge.", "Spin–orbit coupling on its heavy atoms can change the masses markedly.", "Coordinates of k are in the reciprocal axes of the conventional cell.", "The remaining notes are on the crystal's structure and ground state.", "Without spin–orbit coupling, a narrow gap in r²SCAN+rVV10 of a compound of Sb, Te, Hg or Tl can be too wide as well as too narrow."], "values": {"electron_mass_mₑ": 0.26, "electron_masses_by_direction_mₑ": {"along a": 0.16, "along c": 0.29, "along b": 0.54}, "electron_density_of_states_mass_mₑ": 0.27, "effective_density_of_conduction_states_at_300_K_per_cm3": 3.6e+18, "conduction_bottom_at": "Γ", "distance_to_the_next_conduction_band_eV": 0.15, "hole_mass_mₑ": 0.52, "hole_masses_by_direction_mₑ": {"along a": 0.34, "along c": 0.45, "along b": 1.7}, "hole_density_of_states_mass_mₑ": 0.91, "effective_density_of_valence_states_at_300_K_per_cm3": 2.2e+19, "valence_top_at": "near k = (0.24, 1, 0)", "distance_to_the_next_valence_band_eV": 0.49}, "structure": {"cell": {"a": 4.192, "b": 18.493, "c": 12.849}, "sites": [["Sr", "4a", 0, 0.1113, 0], ["Sr", "4a", 0, 0.1285, 0.3738], ["In", "4a", 0, 0.4405, 0.2381], ["Sb", "4a", 0, 0.2181, 0.6616], ["Se", "4a", 0, 0.0445, 0.621], ["Se", "4a", 0, 0.2807, 0.0143], ["Se", "4a", 0, 0.3099, 0.3237], ["Se", "4a", 0, 0.3593, 0.6838], ["Se", "4a", 0, 0.4949, 0.9125]], "relaxed_in": "r²SCAN+rVV10", "starting_structure": "a calculated one from the Alexandria database"}, "ground_state": {"method": "r²SCAN+rVV10", "program": "dft", "energy_above_hull_meV_per_atom": 7, "magnetic_order": "none"}, "run_times": {"this_property": ["r²SCAN+rVV10 single point with band energies, 6 runs (18 atoms, 20 k-points): from 16 s (bands at 28 k-points) to 1.9 min (bands at 320 k-points) on 16 vCPUs (AMD EPYC), summing to 6.3 min.", "r²SCAN+rVV10 single point with band energies (18 atoms, 20 k-points, bands at 1 k-point): 21 s on 4 vCPUs (AMD EPYC).", "BoltzTraP2, band interpolation and Boltzmann transport (18 atoms, 4 bands, 523 irreducible k-points): 12 s on 4 vCPUs (Intel Xeon).", "Together these used 1.7 vCPU-hours."]}}